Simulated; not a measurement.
{"formula": "Rb2In2As3", "space_group": "C2/m", "property": "orbital make-up of the electronic states", "method": {"name": "r²SCAN+rVV10, with Löwdin's projections of the states", "program": "our DFT code", "known_error": "In our tests on 61 crystals, our DFT code and VASP agreed within 0.05 eV on a centre and 1 point on a share nine times in ten, but another choice of orbitals often changes a share by 10 to 60% of itself, and typically moves a centre by 0.1 eV, or by 0.3 for an early metal's d and 0.7 for a metal's p."}, "notes": ["Our DFT code projects the states on free atoms' orbitals, made orthogonal by Löwdin's method, and our own script averages over energy, so counts and shares are approximate.", "A shell's centre is the mean energy of the middle 80% of its filled states, over all its element's atoms, and its marks are the means around their 10% and 90% points. Its count includes its share of the bonds, so a formally empty shell has one too.", "Energies are from the Fermi level, and states are counted down to −17 eV. A shell may have gaps between its marks, so its centre is a mean and needn't be a level. Weight in a distant band can pull a mark far out, and the centre too.", "Densities of states are of both spins, and are converged to about 5%, except beside narrow peaks and in dips. Those at the Fermi level are averaged over about 0.1 eV, so beside a steep edge they take in its tail.", "The empty d shell of Rb isn't projected on, though those of Ca, Sr and Ba are. So the other atoms' figures take in part of that weight, and can read up to about a fifth higher than they would beside one of those three.", "The rest of the states lies in shells that aren't named, such as most elements' outer s, or in no orbital, as between the atoms. Most metals' empty p shells aren't projected on, so their neighbours' counts and shares take in part of that weight.", "These states are calculated without spin–orbit coupling, which would split In 5p and Rb 4p."], "caution": "The crystal's structure or ground state is in some doubt; see the notes after the results.", "values": {"filled_shells": {"Rb 4p": {"electrons_per_atom": 6.0, "centre_eV": -12.45, "lower_mark_eV": -12.9, "upper_mark_eV": -11.8}, "In 5s": {"electrons_per_atom": 1.1, "centre_eV": -6.49, "lower_mark_eV": -11.7, "upper_mark_eV": -3.5}, "In 5p": {"electrons_per_atom": 1.7, "centre_eV": null, "lower_mark_eV": null, "upper_mark_eV": -2.1}, "As 4s": {"electrons_per_atom": 1.6, "centre_eV": -10.96, "lower_mark_eV": -12.8, "upper_mark_eV": -6.6}, "As 4p": {"electrons_per_atom": 3.9, "centre_eV": -2.94, "lower_mark_eV": -6.2, "upper_mark_eV": -1.4}}, "states_at_the_fermi_level_per_eV_per_atom": 0.091, "mean_states_per_eV_per_atom_in_ranges_from_the_fermi_level": {"−1.5 to 0 eV": 0.15, "−0.3 to 0 eV": 0.13, "0 to 0.3 eV": 0.23, "0 to 1.5 eV": 0.35}, "shares_at_the_fermi_level_percent": {"As 4p": 54, "In 5s": 16, "In 5p": 16, "As 4s": 7, "the rest": 8}, "states_at_the_fermi_level_per_eV_per_atom_of_its_element": {"In 5s": 0.051, "In 5p": 0.05, "As 4s": 0.014, "As 4p": 0.11}}, "structure": {"cell": {"a": 18.432, "b": 4.5, "c": 12.788, "beta": 125.16}, "sites": [["Rb", "4i", 0.1262, 0, 0.4795], ["Rb", "4i", 0.2306, 0, 0.8369], ["In", "4i", 0.0868, 0, 0.1452], ["In", "4i", 0.4724, 0, 0.2134], ["As", "4i", 0.095, 0, 0.9407], ["As", "4i", 0.3567, 0, 0.7138], ["As", "4i", 0.4364, 0, 0.3883]], "relaxed_in": "r²SCAN+rVV10", "starting_structure": "a calculated one from the Alexandria database"}, "ground_state": {"method": "r²SCAN+rVV10", "program": "our DFT code", "energy_above_hull_meV_per_atom": 39, "magnetic_order": "none"}, "notes_on_the_results": {"notes": ["Part of In 5p lies far down, among the s bands, which pull its lower mark down to −11.9 eV, and can pull its centre too, which comes out at −5.22 eV, so neither is given as a value.", "Within 1.5 eV of the Fermi level the density of states, per eV and atom and averaged over about 0.1 eV, is highest (0.61) at the lower end of that range. Within 1.5 eV of the Fermi level it is lowest (0.041) at −1.15 eV.", "The remaining notes are on the crystal's structure and ground state.", "The ground state's bands, in r²SCAN+rVV10, touch or overlap only slightly, and that functional can close a real gap."]}, "run_times": {"this_property": ["Our DFT code, r²SCAN+rVV10 single point with density of states (14 atoms, 9×9×9 k-mesh, 16×16×16 k-mesh for the density of states): 8.5 min on 16 vCPUs (Intel Xeon)."]}}